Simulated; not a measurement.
{"formula": "CrAs2", "space_group": "C2/m", "property": "phonon-limited electrical resistivity", "method": {"name": "An attempt at harmonic phonons and their coupling to the electrons by linear response in r²SCAN, without spin–orbit coupling, and then at the Boltzmann equation, whose result our own script scales to the converged plasma energy", "program": "dft", "known_error": "In our tests it gave 0.35 to 1.6 times the measured resistivities of 37 compounds, and typically 0.85 times."}, "notes": ["The remaining notes are on the crystal's structure and ground state.", "A real form can lie above another if it is made at high pressure or temperature. DFT can also misrank two forms, as r²SCAN puts rutile above anatase, and hcp Co above bcc.", "r²SCAN puts the magnetic metals Cr, Fe and Co too low in energy beside many of their compounds, so one that has been made can seem unstable, most of all where that element is among its competing phases.", "r²SCAN can give a metal moments that are too large, or that the real one lacks, and can choose the wrong order."], "caution": "Some of these results are doubtful; see the notes after them.", "structure": {"cell": {"a": 8.974, "b": 3.434, "c": 7.483, "beta": 120.58}, "sites": [["Cr", "4i", 0.1598, 0, 0.2034], ["As", "4i", 0.1483, 0, 0.5363], ["As", "4i", 0.4045, 0, 0.0948]], "relaxed_in": "r²SCAN", "starting_structure": "a calculated one from the Materials Project"}, "values": {"resistivity_300K_microohm_cm": null}, "ground_state": {"method": "r²SCAN", "program": "dft", "energy_above_hull_meV_per_atom": 184, "magnetic_order": "antiferromagnetic"}, "notes_on_the_results": {"notes": ["No value is given. The ground state has moments, which a run in PBEsol didn't keep, and this calculation is of the crystal without them.", "The run's numbers follow all the same. They may be far off.", "The DFT code relaxed the crystal again in r²SCAN, where its volume is 8.7% smaller and its cell's proportions change by 7%. Linear response gave its harmonic phonons and their coupling to the electrons, on a mesh that stands for a supercell 12 Å wide. The electrons' smearing of 0.4 eV, with which the phonons were calculated, can hide a weak charge-density wave. For the sums over the Fermi surface, the phonons and their coupling were interpolated onto a much denser mesh.", "By the Boltzmann equation, phonons give a perfect crystal 77.0 μΩ cm at 300 K, as the inverse of its mean conductivity. Its principal values are 41.7 at 16° to c, 109 at 14° to a and 171 along b.", "Carriers, in r²SCAN: a plasma energy of 2.11 eV, 0.32 states per eV per atom at the Fermi level, and a root mean square speed of 0.28 × 10⁶ m/s. The plasma energy is a root mean square over directions. Its principal values are 1.42 along b, 1.81 at 10° to a and 2.83 at 20° to c. The density of states is averaged over much less than 0.1 eV, and a mean over that range differs from it.", "Scattering: λ = 0.28, and λ_tr = 0.31 with each collision counted by how much it turns the current. Half of λ_tr comes from phonons under 20.6 meV. The lifetime, by Drude's formula, is 14.3 fs.", "In μΩ cm, the resistivity is 1207 λ_tr over the square of the plasma energy in eV, times 0.93 for how fully 300 K excites the phonons, and times 0.97 for the rest: the current favours the states that scatter least, and the bands change within kT of the Fermi level. With only the temperature and the phonons' excitation changed, as in Ziman's formula, it rises by 0.381% per K at 300 K, and falls to 9.30 μΩ cm at 77 K, where that formula errs high. Half of the resistivity at 77 K comes from phonons under 16.7 meV.", "The mean free path, weighted by the current, is 4.54 nm. A square wire 8 nm wide along the best of three directions at right angles would have 63.2 μΩ cm, if its walls scatter every electron diffusely. Wires in other directions may differ: in our two tests on cubic metals, they gave up to 7% more in NiAl, and about twice as much in ReO₃.", "By Drude's formula, the resistivity is scaled from the plasma energy on the Fermi surface's mesh to the converged one. The mean free path isn't scaled, and its change with the mesh isn't given. With an eighth of the points on the mesh for the Fermi surface, the resistivity comes out within 1%, and the wire's differs by under 1%. The full mesh's density of states is within 3% of the converged one. The phonons' own mesh wasn't refined. At q = (0, 0, 0.5), q = (0.5, 0.5, 0) and q = (1, 0, −0.5) in the reciprocal axes of the cell that is given, where a distortion would double the primitive cell, the phonons are merely interpolated, so an instability there could be missed.", "The remaining notes are on the crystal's structure and ground state.", "The crystal lies 184 meV per atom above another structure of this formula, one built by analogy with a form of CrSb₂, in space group Pnnm."]}, "run_times": {"this_property": ["r²SCAN single point, 2 runs (6 atoms): 8 s (108 k-points) and 36 s (1,080 k-points) on 4 vCPUs (Intel Xeon).", "r²SCAN relaxation, 2 runs (6 atoms, 432 k-points): 5 s (2 steps) and 8 s (8 steps) on 16 vCPUs (AMD EPYC).", "r²SCAN DFPT electron–phonon coupling with its ground state, Boltzmann resistivity and Eliashberg equations (6 atoms, 648 k-points, 24-point q-mesh, 12,288-point fine k- and q-mesh): 34 min on 60 vCPUs (Intel Xeon).", "Together these used 34 vCPU-hours."]}}